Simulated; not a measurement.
{"formula": "VNi14Rh", "space_group": "Amm2", "property": "magnetic ground state among collinear orders", "method": {"name": "r²SCAN", "program": "dft", "known_error": "On metals of V to Ni other than oxides and halides in our tests, it told rightly whether a magnet has a net moment or is an antiferromagnet in 82 of 96, made strong magnets' net moments 14% too large on average, and gave moments to 13 of 22 that have no magnetic order. Its competing phases and elements may have used any of our builds. Put on one zero, their energies agreed within 0.13 meV per atom in nine of ten, but about one magnetic run in fifty ended in another state."}, "notes": ["The moments are spins alone, and a site's is that within a sphere whose radius is about 0.4 of its atom's shortest bond.", "A label such as Ni1 counts that element's sites, in the structure's order.", "Moments that are too large can reverse the polarisation's sign, as they do in iron.", "In our tests r²SCAN made most magnetic metals' net moments too large, a few by over half. A weak moment can be several times too large, and even a large one may not be real."], "caution": "Some of these results are doubtful; see the notes after them.", "structure": {"cell": {"a": 8.148, "b": 4.953, "c": 8.661}, "sites": [["V", "2a", 0, 0, 0], ["Ni", "2b", 0.5, 0, 0.1678], ["Ni", "2b", 0.5, 0, 0.6683], ["Ni", "4c", 0.2497, 0, 0.8343], ["Ni", "4c", 0.2538, 0, 0.3325], ["Ni", "4d", 0, 0.2503, 0.2484], ["Ni", "4e", 0.5, 0.2492, 0.9177], ["Ni", "8f", 0.2539, 0.2476, 0.0847], ["Rh", "2a", 0, 0, 0.4985]], "relaxed_in": "r²SCAN", "starting_structure": "a calculated one from the Alexandria database"}, "values": {"magnetic_order": "ferrimagnetic", "kind_of_order_is_decided_in_this_method": true, "net_moment_μB_per_formula_unit": 8.52, "magnetisation_T": 0.57, "site_moments_μB": {"V": -0.9, "Ni1": 0.75, "Ni2": 0.77, "Ni3": 0.68, "Ni4": 0.86, "Ni5": 0.51, "Ni6": 0.81, "Ni7": 0.69, "Rh": 0.45}, "spin_polarisation_at_fermi_level_percent": -67, "list_of_orders": [{"order": "the ground state's order (spins opposed in none of the Ni1–Ni4 pairs at 2.46 Å, none of the Ni6–Ni7 pairs at 2.47 Å and all of the Rh–V pairs at 2.48 Å)", "energy_meV_per_magnetic_atom": 0}, {"order": "spins opposed in none of the Ni1–Ni4 pairs at 2.46 Å and all of the Ni6–Ni7 pairs at 2.47 Å (no moment on V and no moment on Rh)", "energy_meV_per_magnetic_atom": 43}, {"order": "spins opposed in all of the Ni1–Ni4 pairs at 2.46 Å, none of the Ni6–Ni7 pairs at 2.47 Å and all of the Rh–V pairs at 2.48 Å (0.5 μB on V, 0.3 to 0.7 μB on Ni and 0.3 μB on Rh)", "energy_meV_per_magnetic_atom": 44}]}, "ground_state": {"method": "r²SCAN", "program": "dft", "energy_above_hull_meV_per_atom": 55}, "notes_on_the_results": {"notes": ["By their coarse meshes of k-points, the list's energies can be several meV off.", "The polarisation is averaged over about 0.1 eV, and is negative since it favours the minority spin.", "Spins are parallel out to 2.46 Å, and opposed in all of the Ni5–V pairs at 2.48 Å and in none of the Ni6–Ni6 pairs at 2.48 Å.", "This is the lowest state found from 73 collinear starts. The list's distances and energies, per V or Ni atom, are from rougher runs with fewer k-points, on the structure relaxed from parallel spins. Some spins of a parallel start turned over by themselves, so there is no relaxed parallel state to compare with. The list leaves out the state without moments, which lies at +70."]}}